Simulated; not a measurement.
{"material": "P6₃/mmc Pm(0001) on Fm-3m Cu(111)", "family": "joints between two conductors", "design": {"substrate": "Cu", "film": "Pm", "fit": 1}, "method": "One abrupt interface between two stoichiometric slabs in vacuum, at 0 K, with the film strained to the substrate. Indices are on the axes of each space group's standard setting. Each crystal was relaxed beforehand in r²SCAN+rVV10 in VASP. The learned potential PET-MAD ranked its faces and endings, and with D3 chose the arrangement, and but for magnetic metals and some other magnets set the film's thinning and inner displacements and each slab's far face, which DFT holds as they are. r²SCAN+rVV10 in our DFT code (PAW, 480 eV, dipole correction) relaxed up to 6 Å on each side of the interface, and the same atoms of each slab alone, for up to three pairs of endings. The values are those of the pair with the highest work of separation less the cost of its two cuts, which is the potential's less what the bare slabs gain in DFT.", "check_against_measurements": {"summary": "The works were compared with published values for 30 pairs. The 6 pairs of solid elements, whose values rest on estimated surface energies, were 0.27 J/m² off (root mean square), but the 24 of a metal on a carbide, nitride or boride, mostly measured as liquid drops and then raised by 28% (the median by which the solid metals' calculated surface energies exceed their liquids' measured surface tensions), were 1.3 J/m² too high on average, and their differences hardly beat predicting none (1.15 against 1.26 J/m²). The work functions of 41 faces, nearly all of elements, were 0.31 eV off, and 0.11 eV too low on average. Works between other compounds, and the distance, are unchecked. About a fifth of the library was added after this comparison: most of its magnets, ordered alloys and semimetals, every crystal of over 24 atoms, and those with Pr, Nd or a noble gas.", "properties": {"work of separation": {"bar": "missed, with an error in a change of 1.18 J/m², against a bar of 0.45 and 1.44 for predicting no change", "least_change_taken_as_resolved": "1.45 J/m²"}, "contact potential": {"bar": "missed, with an error in a change of 0.41 eV, against a bar of 0.30 and 0.82 for predicting no change", "least_change_taken_as_resolved": "0.45 eV"}}}, "warnings": ["The 4f electrons of Pm are held in the core, as for a trivalent atom, by pslibrary's PAW files with an added f projector that was set by agreement with VASP.", "Nothing tests how far the two crystals would react in time, or whether this interface could be grown. Other faces, endings or oxygen contents can give very different values."], "caution": "Some of these results are doubtful; see the notes after them.", "substrate": {"formula": "Cu", "space_group": "Fm-3m", "lattice_lengths_A": [3.569, 3.569, 3.569], "face": "(111)", "cells_in_the_ending": 1, "outer_planes_before_relaxing": "Cu, Cu at 2.1 Å", "bare_work_function_eV": 4.9}, "film": {"formula": "Pm", "space_group": "P6_3/mmc", "lattice_lengths_A": [3.66, 3.66, 11.747], "face": "(0001)", "cells_in_the_ending": 1, "outer_planes_before_relaxing": "Pm, Pm at 2.9 Å", "note": "The lattice lengths are the unstrained crystal's, and the bare levels the strained film's.", "bare_work_function_eV": 3.29}, "fit": "4 cells of Pm(0001) on 9 of Cu(111), with [2-1-10] along [10-1], in 49.7 Å² and 70 atoms; the film is strained by +3.4% and +3.4% in the plane and −3.3% along its normal", "values": {"work_of_separation_J_per_m2": 2.8, "shortest_distance_across_A": 2.7, "contact_potential_eV": -1.62}, "standard_errors": {}, "definitions": {"work_of_separation_J_per_m2": "The energy to part the interface into two relaxed slabs, with the film still strained.", "shortest_distance_across_A": "The shortest distance between an atom of the substrate and one of the film.", "contact_potential_eV": "The film's work function less the substrate's, on the bare faces that join."}, "search": ["the learned potential PET-MAD, with D3's dispersion, relaxed 32 placings, and has a work of separation of 2.72 J/m² for this one", "Pm ends, before relaxing and in one cell of its face, in Pm, Pm at 2.9 Å", "the potential has no spin, and was given La in place of Pm"], "other_endings": [], "bonding": "shortest distance across 2.70 Å (Pm–Cu, the film's atom first); contacts within 1.17 times their covalent radii and 0.7 Å of both atoms' shortest: Pm–Cu 30.2 per nm² at 2.70–3.41 Å", "structure": {"cell_A": [[7.572, 0.0, 0.0], [-3.786, 6.557, 0.0], [0.0, 0.0, 34.56]], "symbols": "Cu Cu Cu Cu Cu Cu Cu Cu Cu Cu Cu Cu Cu Cu Cu Cu Cu Cu Cu Cu Cu Cu Cu Cu Cu Cu Cu Cu Cu Cu Cu Cu Cu Cu Cu Cu Cu Cu Cu Cu Cu Cu Cu Cu Cu Cu Cu Cu Cu Cu Cu Cu Cu Cu Pm Pm Pm Pm Pm Pm Pm Pm Pm Pm Pm Pm Pm Pm Pm Pm", "substrate_atoms": 54, "positions_from_the_learned_potential_A": [[1.26, 0.72, 6.69], [-0.0, 1.45, 8.72], [0.0, 0.0, 10.75], [1.27, 0.75, 12.78], [0.01, 1.47, 14.87], [-3.75, 6.54, 16.9], [0.0, 2.91, 6.69], [-1.26, 3.64, 8.72], [-1.26, 2.19, 10.75], [0.02, 2.91, 12.79], [-1.23, 3.64, 14.77], [-1.27, 2.24, 16.94], [-1.26, 5.1, 6.69], [-2.52, 5.82, 8.72], [-2.52, 4.37, 10.75], [-1.25, 5.11, 12.77], [-2.52, 5.86, 14.74], [-2.52, 4.39, 16.67], [3.79, 0.72, 6.69], [2.52, 1.45, 8.72], [2.53, 0.0, 10.75], [3.79, 0.74, 12.8], [2.53, 1.48, 14.85], [-1.28, 6.54, 16.83], [2.52, 2.91, 6.69], [1.26, 3.64, 8.72], [1.27, 2.19, 10.75], [2.52, 2.92, 12.78], [1.27, 3.65, 14.87], [1.27, 2.19, 17.01], [1.26, 5.1, 6.69], [-0.0, 5.82, 8.72], [0.0, 4.37, 10.75], [1.27, 5.1, 12.8], [0.02, 5.84, 14.83], [-0.04, 4.4, 16.88], [6.31, 0.72, 6.69], [5.05, 1.45, 8.72], [5.05, 0.0, 10.75], [6.31, 0.74, 12.81], [5.06, 1.46, 14.88], [5.04, 0.0, 17.0], [5.05, 2.91, 6.69], [3.79, 3.64, 8.72], [3.79, 2.19, 10.75], [5.05, 2.91, 12.78], [3.77, 3.64, 14.77], [3.8, 2.23, 16.93], [3.79, 5.1, 6.69], [2.52, 5.82, 8.72], [2.53, 4.37, 10.75], [3.78, 5.11, 12.77], [2.52, 5.84, 14.86], [2.56, 4.39, 16.91], [2.0, 2.55, 27.87], [0.11, 3.63, 25.11], [5.98, 2.54, 22.15], [4.92, 4.19, 19.39], [5.79, 2.55, 27.87], [3.9, 3.63, 25.11], [2.19, 2.52, 22.13], [1.14, 4.14, 19.47], [0.11, 5.83, 27.87], [2.01, 0.35, 25.11], [4.09, 5.79, 22.06], [6.81, 0.9, 19.48], [3.89, 5.83, 27.87], [5.79, 0.35, 25.11], [0.31, 5.82, 22.07], [3.03, 0.88, 19.45]], "relaxed_positions_A": [[1.26, 0.72, 6.69], [-0.0, 1.45, 8.72], [0.0, 0.0, 10.75], [1.26, 0.75, 12.8], [0.0, 1.47, 14.89], [-3.75, 6.53, 16.9], [0.0, 2.91, 6.69], [-1.26, 3.64, 8.72], [-1.26, 2.19, 10.75], [0.01, 2.91, 12.8], [-1.24, 3.64, 14.79], [-1.27, 2.23, 16.95], [-1.26, 5.1, 6.69], [-2.52, 5.82, 8.72], [-2.52, 4.37, 10.75], [-1.25, 5.11, 12.78], [-2.52, 5.85, 14.77], [-2.52, 4.39, 16.71], [3.79, 0.72, 6.69], [2.52, 1.45, 8.72], [2.53, 0.0, 10.75], [3.79, 0.74, 12.82], [2.52, 1.47, 14.88], [-1.29, 6.53, 16.87], [2.52, 2.91, 6.69], [1.26, 3.64, 8.72], [1.27, 2.19, 10.75], [2.52, 2.91, 12.8], [1.26, 3.64, 14.89], [1.26, 2.19, 17.04], [1.26, 5.1, 6.69], [-0.0, 5.82, 8.72], [0.0, 4.37, 10.75], [1.27, 5.1, 12.82], [0.01, 5.84, 14.86], [-0.04, 4.39, 16.91], [6.31, 0.72, 6.69], [5.05, 1.45, 8.72], [5.05, 0.0, 10.75], [6.31, 0.73, 12.82], [5.05, 1.46, 14.9], [5.04, 0.0, 17.03], [5.05, 2.91, 6.69], [3.79, 3.64, 8.72], [3.79, 2.19, 10.75], [5.05, 2.91, 12.79], [3.77, 3.64, 14.8], [3.8, 2.23, 16.96], [3.79, 5.1, 6.69], [2.52, 5.82, 8.72], [2.53, 4.37, 10.75], [3.78, 5.11, 12.79], [2.52, 5.84, 14.88], [2.56, 4.38, 16.94], [1.96, 2.53, 27.94], [0.07, 3.61, 25.19], [5.94, 2.54, 22.33], [4.95, 4.15, 19.4], [5.74, 2.53, 27.94], [3.86, 3.61, 25.19], [2.17, 2.53, 22.34], [1.18, 4.16, 19.45], [0.06, 5.81, 27.94], [1.96, 0.34, 25.19], [4.06, 5.79, 22.31], [6.83, 0.89, 19.46], [3.85, 5.81, 27.94], [5.75, 0.34, 25.19], [0.27, 5.8, 22.32], [3.05, 0.89, 19.45]], "largest_force_eV_per_A": 0.079}, "notes_on_the_results": {"warnings": ["The joined cell has rearranged, moving an atom of Pm in Pm by 2.8 Å, and another search could end elsewhere.", "Alone, the slab of Pm has rearranged, moving an atom of Pm by 2.2 Å, much as in the joined cell. Its bare levels are that slab's, and the work is measured against it."]}, "run_times": ["structure search with the learned potential PET-MAD and D3 (70 atoms): 103 s on 16 vCPUs (AMD EPYC).", "r²SCAN+rVV10 relaxation of a slab in our DFT code, 2 runs (54 to 70 atoms): 67 to 439 s each on 16 vCPUs (AMD EPYC).", "r²SCAN+rVV10 single point of a slab in our DFT code, 2 runs (54 to 70 atoms): 78 to 278 s each on 16 vCPUs (AMD EPYC, Intel Xeon).", "r²SCAN+rVV10 relaxation of a slab in our DFT code (16 atoms): 128 s on 16 vCPUs (AMD EPYC).", "r²SCAN+rVV10 single point of a slab in our DFT code (16 atoms): 53 s on 16 vCPUs (AMD EPYC)."]}